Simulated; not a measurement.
{"formula": "Ni2Mo3O8", "space_group": "P6_3mc", "property": "relaxed structure and ground state", "method": {"name": "r²SCAN+rVV10", "program": "dft", "in_general": "The crystal is relaxed with density functional theory in a plane-wave PAW code, using r²SCAN+rVV10, with spin. That is r²SCAN, a meta-GGA functional, with the nonlocal rVV10 term for dispersion forces. DFT starts from a learned potential's guess (PET-MAD or PET-OMat) where that lies near the starting structure, and from the starting structure too where the guess goes far. A few collinear magnetic orders are tried wherever a moment survives, and the relaxation keeps the starting symmetry unless such an order lowers it. All this is at 0 K, for perfectly ordered crystals, without zero-point energy, spin–orbit coupling or a Hubbard U."}, "values": {"volume_Å3_per_atom": 10.72, "density_g_per_cm3": 6.36, "formation_energy_eV_per_atom": -1.857, "cohesive_energy_eV_per_atom": 5.75, "band_gap_eV": 1.32, "least_direct_gap_eV": 1.35, "magnetic_order": "antiferromagnetic", "net_spin_moment_μB_per_formula_unit": 0.0, "largest_atomic_spin_moment_μB": 1.62}, "structure": {"cell": {"a": 5.715, "c": 9.849}, "sites": [["Ni", "2b", "1/3", "2/3", 0], ["Ni", "2b", "1/3", "2/3", 0.4391], ["Mo", "6c", 0.1456, 0.8544, 0.702], ["O", "2a", 0, 0, 0.0589], ["O", "2b", "1/3", "2/3", 0.8045], ["O", "6c", 0.1697, 0.8303, 0.3193], ["O", "6c", 0.4893, 0.5107, 0.5842]], "relaxed_in": "r²SCAN+rVV10", "starting_structure": "a calculated one from the Materials Cloud three-dimensional crystals database, as copied in the data set Massive Atomic Diversity", "before_relaxation": {"space_group": "P6_3mc", "cell": {"a": 5.716, "c": 9.748}, "sites": [["Ni", "2b", "1/3", "2/3", 0], ["Ni", "2b", "1/3", "2/3", 0.4347], ["Mo", "6c", 0.1466, 0.8534, 0.6994], ["O", "2a", 0, 0, 0.0565], ["O", "2b", "1/3", "2/3", 0.8033], ["O", "6c", 0.1706, 0.8294, 0.3167], ["O", "6c", 0.4892, 0.5108, 0.58]]}}, "notes_on_the_results": {"notes": ["Relaxed Ni₂Mo₃O₈: space group P6_3mc, 26 atoms in the primitive cell, 10.72 Å³ per atom, 6.36 g/cm³", "Neighbours: Ni1 has 4 O (1 at 1.93 and 3 at 1.94 Å) [NiO₄ tetrahedron, angles 103 to 115°]. Ni2 has 6 O (3 at 2.00 and 3 at 2.10 Å) [NiO₆ octahedron, angles 79 to 96°]. Mo has 6 O at 1.95 to 2.11 Å and 2 Mo at 2.50 Å [MoO₆ octahedron, angles 79 to 101°]. O1 has 3 Mo at 2.02 Å. O2 has 1 Ni at 1.93 Å and 3 Mo at 2.11 Å. O3 has 2 Mo at 1.95 Å and 1 Ni at 2.00 Å. O4 has 2 Ni at 1.94 and 2.10 Å and 2 Mo at 2.08 Å. The shortest Ni–Mo distance is 3.19 Å and Ni–Ni 3.35 Å.", "DFT ends in this structure both from the starting structure and from a learned potential's guess.", "Formation energy: −1.857 eV per atom, from ferromagnetic fcc Ni (space group Fm-3m), bcc Mo (space group Im-3m) and O₂ molecules.", "Magnetism: antiferromagnetic, with no net moment. Spins are opposed in 1/3 of the Ni1–Ni2 pairs at 3.35 Å and in none at 4.33 Å. The spins form (100) layers 1.6 to 3.3 Å apart, two up and two down. The moments within atomic spheres, whose radii are about 0.4 of each atom's shortest bond and so grow with it, are Ni1 ±1.59; Ni2 ±1.62; O2 ±0.03; O3 ±0.04; O4 ±0.10 and 0.00 μB.", "This is the lowest state found from 12 collinear starts. On the structure relaxed from parallel spins, rougher runs with fewer k-points give the states these energies in meV per Ni, by the share of Ni1–Ni2 pairs that are opposed: 2/3 at 3.35 Å and all at 4.32 Å, −2.9; this order (1/3 at 3.35 Å and none at 4.32 Å), −2.8; 1/3 at 3.35 Å and all at 4.32 Å, −2.4; 2/3 at 3.35 Å and none at 4.32 Å, −1.7; all at 3.35 Å and none at 4.32 Å, −0.4; all at 3.35 Å and all at 4.32 Å, 0. With each relaxed and with the full k-points, this state lies 3.7 meV per Ni below the state that parallel spins led to. Some spins of a parallel start turned over by themselves, so there is no relaxed parallel state to compare with. The list leaves out further states, from −0.4 up.", "This order shifts atoms by up to 0.05 Å, which is averaged out in the structure above. Before that averaging, Ni2 has 6 O at 1.98 to 2.11 Å.", "Band gap (r²SCAN+rVV10): 1.32 eV, indirect. The least direct gap is 1.35 eV. That is in the zone of the magnetic cell, which is twice as large as the crystal's primitive cell and folds its bands."]}, "run_times": {"this_calculation": ["The learned potential PET-OMat, first guess at the structure, which DFT may not use (26 atoms): 15 s on 4 vCPUs (AMD EPYC).", "r²SCAN+rVV10 single point (26 atoms, 48 k-points, spin-polarised): 1.8 min on 4 vCPUs (AMD EPYC).", "r²SCAN+rVV10 relaxation (26 atoms, 144 k-points, spin-polarised, 14 steps): 6.8 min on 16 vCPUs (AMD EPYC).", "r²SCAN+rVV10 relaxation, 3 runs (spin-polarised): from 16 s (26 atoms, 32 k-points, 6 steps) to 11 min (52 atoms, 96 k-points, 8 steps) on 16 vCPUs (AMD EPYC), summing to 13 min.", "r²SCAN+rVV10 single point, 9 runs (26 atoms): from 11 s (32 k-points, light settings) to 21 s (48 k-points, spin-polarised) on 4 vCPUs (AMD EPYC), summing to 2.4 min.", "r²SCAN+rVV10 single point, 8 runs (spin-polarised): from 18 s (26 atoms, 196 k-points) to 3.9 min (52 atoms, 96 k-points) on 16 vCPUs, summing to 7.8 min.", "r²SCAN+rVV10 single point with band energies, 3 runs (52 atoms, 96 k-points, spin-polarised): from 2.0 min (bands at 47 k-points) to 2.4 min (bands at 55 k-points) on 16 vCPUs (AMD EPYC), summing to 6.4 min.", "Together these used 9.3 vCPU-hours."]}}